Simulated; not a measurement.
{"formula": "Sr13Rh2", "space_group": "P-1", "property": "Bader charges", "method": {"name": "r²SCAN, with Bader's analysis of the density", "program": "our DFT code", "known_error": "In our tests on over 100 crystals, our DFT code's and VASP's mean charges of an element differed by 0.01 e in the median, and by about 0.3 e at most, in perchlorates, where our DFT code's match a calculation with all the electrons."}, "notes": ["Sites are numbered by element in the order of the structure's list, and are given only where an element's atoms differ by 0.05 e or more.", "A Bader charge is not an oxidation state: in a salt it's usually smaller, and in an alloy it also counts how the atoms share the space.", "Our own script averages the atoms' charges, and gives any maximum of the density on a bond between two like atoms of a non-metal or metalloid to those atoms."], "caution": "Some of these results are doubtful; see the notes after them.", "values": {"mean_charges_e": null}, "structure": {"cell": {"a": 7.461, "b": 9.618, "c": 11.368, "alpha": 64.95, "beta": 83.49, "gamma": 82.55}, "sites": [["Sr", "1a", 0, 0, 0], ["Sr", "2i", 0.0839, 0.8537, 0.6963], ["Sr", "2i", 0.1386, 0.7015, 0.3805], ["Sr", "2i", 0.2325, 0.5334, 0.0804], ["Sr", "2i", 0.3028, 0.3758, 0.7681], ["Sr", "2i", 0.3763, 0.2281, 0.4715], ["Sr", "2i", 0.4748, 0.0698, 0.1581], ["Rh", "2i", 0.1921, 0.1146, 0.7326]], "relaxed_in": "r²SCAN", "starting_structure": "a calculated one from the Open Quantum Materials Database"}, "ground_state": {"method": "r²SCAN", "program": "our DFT code", "energy_above_hull_meV_per_atom": 6, "magnetic_order": "ferromagnetic", "kind_of_order_is_decided_in_this_method": false}, "notes_on_the_results": {"notes": ["A run for this analysis departs from the ground state's: a moment differs by 1.48 μB. So one of the two isn't converged, or they are in different states. For that reason its figures, which follow, don't count as the crystal's values.", "Bader charges, in e, as each element's mean: Sr +0.48 and Rh −3.11.", "Where an element's atoms differ, their charges by site are: Sr1 +1.04, Sr2 +0.65, Sr3 +0.56, Sr4 −0.58, Sr5 +0.68, Sr6 +0.62 and Sr7 +0.65.", "The atoms' regions have mean volumes, in Å³, of: Sr 46.0 and Rh 66.3.", "The remaining notes are on the crystal's structure and ground state.", "The magnetic order is undecided, since a rougher run with opposed spins, which are slight within the atomic spheres, ended near or below parallel spins and wasn't followed up. DFT often gives a metal weak moments that the real one lacks, so this one's may not be real."]}, "run_times": {"this_property": ["Our DFT code, r²SCAN single point with Bader charges, 2 runs (15 atoms, 140 k-points, spin-polarised): 7.6 to 13 min each on 16 vCPUs (AMD EPYC)."]}}